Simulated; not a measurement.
{"series": "Al(CH3CH(CH2)CH3)2Br* (CH3CH(CH2)CH3 is isobutyl, C4H9), on the clean faces of conductors", "what_changes": "the face", "about": "These values are gathered from the members' own records, and the series may have further members that aren't given here. A pair of members is compared in the methods that have both. The methods disagree on it if two put it in opposite orders, each by more than any stated margin, and it's otherwise too close to tell if one is within that margin. Signs are counted likewise. A percentage is null where the mean size is within the margin. Agreement between methods doesn't show that they're right.", "quantities": [{"quantity": "the energy of Al(CH3CH(CH2)CH3)2Br(g) → Al(CH3CH(CH2)CH3)2Br*, in eV", "methods_and_checks": ["Plane-wave PAW DFT. rev-vdW-DF2 made the structures and vibrations, from starts that learned potentials proposed, and r²SCAN+rVV10, optB88-vdW and RPBE are single points on those structures. optB88-vdW is close kin to rev-vdW-DF2, so their agreement shows little, and RPBE has no dispersion, so it binds large fragments too weakly. A star marks what is adsorbed. Each fragment is alone in its cell on a clean face, where a film that grows is crowded and rough. Energies are electronic, with no zero-point energy unless they say so. Against 9 binding energies of H, O and small molecules on Ru, Rh and Ir, derived from measurements, the mean absolute error was 0.33 eV (29% of the mean size) in rev-vdW-DF2, 0.49 (43%) in r²SCAN+rVV10, 0.33 (29%) in optB88-vdW and 0.29 (25%) in RPBE. In rev-vdW-DF2, all of them were too strong. RPBE's error is mostly that of NH₃ and two alkanes, which it binds too weakly or not at all. In rev-vdW-DF2, 7 differences between them of over 0.2 eV (0.61 on average) were 25% off, and 100% had the right sign. So rev-vdW-DF2 missed our pass mark (0.2 eV and 25%, with differences under 50% off and 85% right in sign). Trends between faces are barely tested. No measured case had a halogen, a precursor or a large ligand, or was on Mo or a compound. In all 26 whole reactions that were checked against tabulated enthalpies (of metal halides, carbonyls and RuO₄), all four methods put the way from the gaseous precursor to the film too far uphill, by a mean 1.6 to 1.9 eV a molecule (47% to 57% of the mean size). Their spread doesn't show this error, and how it's shared among the steps is unknown."], "members": [{"member": "Al₃Sc(111)", "rev-vdW-DF2": -1.94, "r²SCAN+rVV10": -1.98, "optB88-vdW": -2.04, "RPBE": -0.3}, {"member": "Al₃Ta(110)", "note": "In DFT 2 of its 4 starts didn't stay whole, and the lowest of those became Al(CH3CH(CH2)CH3)Br* + CH3CH(CH2)CH3*, so this minimum may be a high and short-lived one, whose energy is no guide to how strongly the face binds it.", "rev-vdW-DF2": -1.74, "r²SCAN+rVV10": -1.88, "optB88-vdW": -1.77, "RPBE": -0.2}, {"member": "Al₃Ti(110)", "note": "In DFT 4 of its 5 starts didn't stay whole, and the lowest of those became Al(CH3CH(CH2)CH3)Br* + CH3CH(CH2)CH3*, so this minimum may be a high and short-lived one, whose energy is no guide to how strongly the face binds it.", "rev-vdW-DF2": -1.41, "r²SCAN+rVV10": -1.53, "optB88-vdW": -1.44, "RPBE": 0.0}, {"member": "D0₂₃-ZrAl₃(110)", "note": "In DFT 3 of its 4 starts didn't stay whole, and the lowest of those became Al(CH3CH(CH2)CH3)Br* + CH3CH(CH2)CH3*, so this minimum may be a high and short-lived one, whose energy is no guide to how strongly the face binds it.", "rev-vdW-DF2": -1.73, "r²SCAN+rVV10": -1.84, "optB88-vdW": -1.75, "RPBE": -0.21}, {"member": "γ-TiAl(110)", "note": "In DFT 1 of its 4 starts didn't stay whole, and the lowest of those became Al(CH3CH(CH2)CH3)Br* + CH3CH(CH2)CH3*, so this minimum may be a high and short-lived one, whose energy is no guide to how strongly the face binds it.", "rev-vdW-DF2": -1.54, "r²SCAN+rVV10": -1.68, "optB88-vdW": -1.58, "RPBE": -0.11}], "agreement": {"margin": 0.05, "all methods but RPBE": {"on_each_member's_sign": {"agree": 5, "disagree": 0}, "on_each_pair's_order": {"agree": 9, "disagree": 0, "too_close_to_tell": 1}}, "all methods": {"on_each_member's_sign": {"agree": 4, "disagree": 0, "too_close_to_tell": 1}, "on_each_pair's_order": {"agree": 9, "disagree": 0, "too_close_to_tell": 1}}, "r²SCAN+rVV10 against rev-vdW-DF2": {"on_each_member's_sign": {"agree": 5, "disagree": 0}, "on_each_pair's_order": {"agree": 9, "disagree": 0, "too_close_to_tell": 1}, "mean_difference": -0.11, "mean_absolute_difference_as_percent_of_the_mean_size": 6.6, "mean_absolute_difference_in_changes_between_members_as_percent_of_their_mean_size": 18.3}, "optB88-vdW against rev-vdW-DF2": {"on_each_member's_sign": {"agree": 5, "disagree": 0}, "on_each_pair's_order": {"agree": 9, "disagree": 0, "too_close_to_tell": 1}, "mean_difference": -0.044, "mean_absolute_difference_as_percent_of_the_mean_size": 2.6, "mean_absolute_difference_in_changes_between_members_as_percent_of_their_mean_size": 13.5}, "RPBE against rev-vdW-DF2": {"on_each_member's_sign": {"agree": 4, "disagree": 0, "too_close_to_tell": 1}, "on_each_pair's_order": {"agree": 9, "disagree": 0, "too_close_to_tell": 1}, "mean_difference": 1.51, "mean_absolute_difference_as_percent_of_the_mean_size": 90.2, "mean_absolute_difference_in_changes_between_members_as_percent_of_their_mean_size": 45.2}}}]}